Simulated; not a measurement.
{"formula": "Rb5GaI6", "space_group": "C2/m", "property": "orbital make-up of the electronic states", "method": {"name": "r²SCAN+rVV10, with Löwdin's projections of the states", "program": "our DFT code", "known_error": "In our tests on 61 crystals, our DFT code and VASP agreed within 0.05 eV on a centre and 1 point on a share nine times in ten, but another choice of orbitals often changes a share by 10 to 60% of itself, and typically moves a centre by 0.1 eV, or by 0.3 for an early metal's d and 0.7 for a metal's p."}, "notes": ["Our DFT code projects the states on free atoms' orbitals, made orthogonal by Löwdin's method, and our own script averages over energy, so counts and shares are approximate.", "A shell's centre is the mean energy of the middle 80% of its filled states, over all its element's atoms, and its marks are the means around their 10% and 90% points. Its count includes its share of the bonds, so a formally empty shell has one too.", "Energies are from the valence-band top, and states are counted down to −17 eV. A shell may have gaps between its marks, so its centre is a mean and needn't be a level. Weight in a distant band can pull a mark far out, and the centre too.", "The shares of the highest filled and the lowest empty state are means over any states that are degenerate with them. Those within 0.3 eV can differ, since a flatter band nearby can outweigh that state.", "The rest of the states lies in shells that aren't named, such as most elements' outer s, or in no orbital, as between the atoms. At the lowest empty state it is so large that the named shells are a poor description. Most metals' empty p shells aren't projected on, so their neighbours' counts and shares take in part of that weight.", "These states are calculated without spin–orbit coupling, which would split I 5p and Rb 4p.", "The remaining notes are on the crystal's structure and ground state.", "The gap of a halide in r²SCAN+rVV10 is typically 25 to 35% too narrow, by our tests."], "structure": {"cell": {"a": 8.795, "b": 15.23, "c": 8.791, "beta": 109.54}, "sites": [["Rb", "2a", 0, 0, 0], ["Rb", "4g", 0, 0.3284, 0], ["Rb", "4h", 0, 0.1651, 0.5], ["Ga", "2d", 0, 0.5, 0.5], ["I", "4i", 0.2662, 0, 0.7421], ["I", "8j", 0.237, 0.3418, 0.7381]], "relaxed_in": "r²SCAN+rVV10", "starting_structure": "a calculated one from the Alexandria database"}, "values": {"filled_shells": {"Rb 4p": {"electrons_per_atom": 6.0, "centre_eV": -10.01, "lower_mark_eV": -10.2, "upper_mark_eV": -9.8}, "Ga 4s": {"electrons_per_atom": 2.0, "centre_eV": -3.06, "lower_mark_eV": -4.0, "upper_mark_eV": -0.1}, "Ga 4p": {"electrons_per_atom": 1.0, "centre_eV": null, "lower_mark_eV": null, "upper_mark_eV": -1.2}, "I 5p": {"electrons_per_atom": 5.7, "centre_eV": -1.12, "lower_mark_eV": -1.7, "upper_mark_eV": -0.7}}, "shares_within_0.3_eV_of_the_valence_band_top_percent": {"I 5p": 69, "Ga 4s": 28, "the rest": 3}, "shares_within_0.3_eV_of_the_conduction_band_bottom_percent": {"Ga 4p": 61, "I 5p": 9, "the rest": 30}, "shares_of_the_highest_filled_state_percent": {"I 5p": 70, "Ga 4s": 28, "the rest": 2}, "shares_of_the_lowest_empty_state_percent": {"Ga 4p": 49, "I 5p": 8, "the rest": 43}}, "ground_state": {"method": "r²SCAN+rVV10", "program": "our DFT code", "energy_above_hull_meV_per_atom": 49, "magnetic_order": "none"}, "notes_on_the_results": {"notes": ["Part of Ga 4p lies far down, among the s bands, which pull its lower mark down to −11.3 eV, and can pull its centre too, which comes out at −2.55 eV, so neither is given as a value.", "The highest energy at which Rb 4p holds most of the states is −9.74 eV, and the next band begins 5.70 eV above that."]}, "run_times": {"this_property": ["Our DFT code, r²SCAN+rVV10 single point with density of states (12 atoms, 48 k-points, 448-point k-mesh for the density of states): 66 s on 16 vCPUs (Intel Xeon)."]}}